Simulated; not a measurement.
{"formula": "Ta4Nb2Ge3C3", "space_group": "C2/c", "property": "relaxed structure and formation energy", "method": {"name": "r²SCAN", "program": "dft", "known_error": "On alloys and other crystals with few anions or none in our tests, it missed measured formation enthalpies by 0.05 eV per atom and volumes by 1.5% on average. Its competing phases and elements may have used any of our builds. Put on one zero, their energies agreed within 0.13 meV per atom in nine of ten, but about one magnetic run in fifty ended in another state."}, "notes": ["A learned potential took the relaxation's first steps, and DFT finished it. No distortion of lower symmetry was looked for, except any that an order of spins or orbitals brings, so the crystal may be unstable against one.", "The values with spin–orbit coupling rest on a further run, with no atom moved. All the others leave it out.", "The hull is built from a list of measured and predicted phases of these elements, in the same method. Most of those were relaxed by a learned potential and then loosely by DFT, which in a few left the potential's cell as it was.", "In our tests the cohesive energies of 22 transition metals missed by 0.4 eV per atom on average, and a compound carries its elements' errors in proportion.", "The states at the Fermi level are averaged over about 0.1 eV.", "A label such as Ta1 counts that element's sites, in the structure's order.", "The formation energy is relative to bcc Ta, bcc Nb, diamond Ge and graphite.", "Our list of phases has no other structure of this formula, so none was compared."], "values": {"formation_energy_eV_per_atom": -0.559, "energy_above_hull_meV_per_atom": 22, "cohesive_energy_eV_per_atom": 7.16, "band_gap_eV": 0.0, "states_at_fermi_level_per_eV_per_atom": 0.31, "unenhanced_sommerfeld_coefficient_mJ_per_K2_per_mol_of_atoms": 0.74, "density_g_per_cm3": 11.33, "volume_Å3_per_atom": 14.22, "magnetic_order": "none", "formation_energy_with_spin_orbit_eV_per_atom": -0.558, "band_gap_with_spin_orbit_eV": 0.0, "states_at_fermi_level_with_spin_orbit_per_eV_per_atom": 0.31, "dimensions_of_bonding": 3, "is_polar": false, "nearest_neighbours_Å": {"Ta–C": 2.19, "Nb–C": 2.23, "Nb–Ge": 2.69}, "neighbours": {"Ta1 and Ta2": "3 C at 2.19 to 2.20 Å, 3 Ge at 2.70 to 2.71 Å, 5 Ta at 2.98 to 3.27 Å and 4 Nb at 2.98 to 3.27 Å", "Nb": "3 C at 2.23 Å, 3 Ge (1 at 2.69 and 2 at 2.70 Å), 8 Ta at 2.98 to 3.27 Å and 1 Nb at 2.98 Å", "Ge1 and Ge2": "2 Nb at 2.69 to 2.70 Å and 4 Ta at 2.70 to 2.71 Å", "C1 and C2": "4 Ta at 2.19 to 2.20 Å and 2 Nb at 2.23 Å [CTa₄Nb₂ octahedron, angles 84 to 96°]"}, "shortest_distances_of_other_pairs_Å": {"Ge–Ge": 3.25}, "lowest_mixture_of_other_formulas": [{"formula": "Ta6C5", "space_group": "P3_112", "share_of_atoms": 0.481, "formation_energy_eV_per_atom": -0.718, "structure_is_by_analogy": true}, {"formula": "NbGe2", "space_group": "P6_222", "share_of_atoms": 0.271, "formation_energy_eV_per_atom": -0.329, "structure_is_from": "the Materials Project"}, {"formula": "Nb10Ge6C", "space_group": "P-31m", "share_of_atoms": 0.13, "formation_energy_eV_per_atom": -0.607, "structure_is_from": "the Materials Project"}, {"formula": "Ta3GeC", "space_group": "Cmcm", "share_of_atoms": 0.118, "formation_energy_eV_per_atom": -0.569, "structure_is_by_analogy": true}], "energy_above_that_mixture_meV_per_atom": 22}, "structure": {"cell": {"a": 9.774, "b": 5.642, "c": 12.796, "beta": 104.75}, "sites": [["Ta", "8f", 0.1143, 0.0857, 0.0929], ["Ta", "8f", 0.2202, 0.0823, 0.4071], ["Nb", "8f", 0.0507, 0.4177, 0.9056], ["Ge", "4e", 0, 0.9185, 0.25], ["Ge", "8f", 0.1677, 0.4157, 0.2504], ["C", "4c", 0.25, 0.25, 0], ["C", "8f", 0.0848, 0.2457, 0.5]], "relaxed_in": "r²SCAN", "before_relaxation": {"source": "a calculated one from the Open Quantum Materials Database", "space_group": "C2/c", "cell": {"a": 9.752, "b": 5.622, "c": 13.046, "beta": 104.46}, "sites": [["Ta", "8f", 0.114, 0.0863, 0.0922], ["Ta", "8f", 0.2207, 0.0823, 0.4079], ["Nb", "8f", 0.0507, 0.4176, 0.9064], ["Ge", "4e", 0, 0.9197, 0.25], ["Ge", "8f", 0.1674, 0.4174, 0.2506], ["C", "4c", 0.25, 0.25, 0], ["C", "8f", 0.0851, 0.2448, 0.5]]}}, "notes_on_the_results": {"notes": ["Through its 3 C, each Ta shares edges with 2 Ta and 1 Nb, and corners with 5 Ta (Ta–C–Ta 95 to 180°) and 4 Nb. Through its 3 C, Nb shares edges with 2 Ta and 1 Nb, and corners with 8 Ta and 1 Nb (Nb–C–Nb 180°). That count leaves out Ge.", "No lower state came from starting with parallel or opposed spins."]}, "run_times": {"relaxation_and_ground_state": ["The learned potential PET-MAD, first guess at the structure, which DFT may not use (24 atoms): 15 s on 4 vCPUs (AMD EPYC).", "r²SCAN single point, 12 runs: from 12 s (24 atoms, 32 k-points, spin-polarised) to 57 s (48 atoms, 60 k-points, spin-polarised, light settings) on 16 vCPUs, summing to 6.3 min.", "r²SCAN relaxation (24 atoms, 144 k-points, 5 steps): 15 s on 16 vCPUs (AMD EPYC).", "r²SCAN single point with band energies (24 atoms, 144 k-points, bands at 219 k-points): 47 s on 16 vCPUs (Intel Xeon).", "r²SCAN single point with density of states (24 atoms, 50 k-points, 400-point k-mesh for the density of states): 42 s on 16 vCPUs (Intel Xeon).", "r²SCAN+SOC single point with density of states (24 atoms, 50 k-points, 400-point k-mesh for the density of states): 54 s on 16 vCPUs (AMD EPYC).", "Together these used 2.4 vCPU-hours."]}}